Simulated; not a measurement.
{"formula": "CuMoF6", "space_group": "I4/mmm", "property": "electric field gradients and quadrupole couplings", "method": {"name": "r²SCAN+U (U = 2.7 eV on Mo)", "program": "dft", "known_error": "In our tests on 74 crystals, none a known magnet or with a U, 83 quadrupole couplings lay typically 10% from the measured ones, but small ones can be far off, and in four salts with nearly degenerate d orbitals Fe's Mössbauer splittings were mostly 1.6 to 3 times too large."}, "notes": ["The gradients are for atoms at rest. Vzz is the tensor's principal value of largest size. A coupling is the size of eQVzz/h, for the isotope's tabulated quadrupole moment Q (Stone, IAEA, INDC(NDS)-0833, 2021). A site's number counts its element's sites in the structure's order.", "The gradients are those of the magnetic state, whose order, uneven filling of the orbitals or slight distortion can give a site a gradient or an asymmetry that the structure's symmetry forbids. Where it makes a site's atoms differ, the largest is given. An NQR line leaves out the hyperfine field of that order, which would split it.", "The remaining notes are on the crystal's structure and ground state.", "The gap in r²SCAN+U may be too narrow, but a U on Mo or W can also open a gap in a crystal that is really a metal.", "r²SCAN+U can choose the wrong magnetic order, or give one to a crystal that really has none.", "With a U, an order of the d orbitals can distort a crystal far more than it really does."], "caution": "The crystal's structure or ground state is in some doubt; see the notes after the results.", "structure": {"cell": {"a": 5.673, "c": 7.774}, "sites": [["Cu", "2a", 0, 0, 0], ["Mo", "2b", 0, 0, 0.5], ["F", "4e", 0, 0, 0.2394], ["F", "8h", 0.2589, 0.2589, 0]], "relaxed_in": "r²SCAN+U (U = 2.7 eV on Mo)", "starting_structure": "a calculated one from the Open Quantum Materials Database"}, "values": {"sites": {"Cu": {"Vzz_1e21_V_per_m2": 27.2, "asymmetry": 0.0, "Vzz_axis": "along c (towards a neighbouring F)", "isotope": "63Cu", "quadrupole_coupling_size_MHz": 145, "highest_NQR_line_MHz": 72.4}, "Mo": {"Vzz_1e21_V_per_m2": -10.5, "asymmetry": 0.0, "isotope": "95Mo", "quadrupole_coupling_size_MHz": 5.59, "highest_NQR_line_MHz": 1.68}, "F1": {"Vzz_1e21_V_per_m2": 16.8, "asymmetry": 0.0}, "F2": {"Vzz_1e21_V_per_m2": 11.5, "asymmetry": 0.51}}}, "ground_state": {"method": "r²SCAN+U", "program": "dft", "energy_above_hull_meV_per_atom": 38, "magnetic_order": "ferromagnetic"}, "notes_on_the_results": {"notes": ["By Löwdin's projections, Cu's d orbitals hold 9.11 electrons, and dxy + dx²−y² − (dxz + dyz)/2 − dz² is +0.80, with z along the axis of Vzz. These counts move charge from anions to cations, so they compare only between sites with like neighbours, and to about 0.03 electron. A positive imbalance makes Vzz more positive, but uneven p orbitals, which aren't counted, often outweigh it.", "The remaining notes are on the crystal's structure and ground state.", "The crystal's relaxation began in space group Fm-3m with 8 atoms in the primitive cell, and didn't keep that symmetry.", "The crystal lies 38 meV per atom above another structure of this formula, one from the Materials Project in space group P-1.", "The electrons with a U may settle in several states, and this is the lowest that a search found in this cell."]}, "run_times": {"this_property": ["r²SCAN+U single point with electric field gradients (8 atoms, 384 k-points, spin-polarised): 19 s on 4 vCPUs (Intel Xeon).", "r²SCAN+U single point (8 atoms, 384 k-points, spin-polarised): 34 s on 4 vCPUs (Intel Xeon).", "Together these used 3.5 vCPU-minutes."]}}